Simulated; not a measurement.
{"material": "TiC on GaN(10-10)", "family": "contacts to nitride semiconductors", "design": {"semiconductor": "GaN", "face": "(10-10)", "contact": "TiC"}, "name": "TiC on GaN(10-10)", "semiconductor": "GaN", "semiconductor_face": "(10-10)", "contact": "TiC", "contact_structure": "rock salt", "contact_space_group": "Fm-3m", "spin": "none, so any magnetic order is left out", "terminating_element": null, "segregated_element": null, "method": "Periodic cells of alternating semiconductor and contact, each with two interfaces and its own orientation of the contact, which takes the strain. The learned potential PET-MAD chose each cell's endings and arrangement. Our DFT code then relaxed all but the semiconductor's middle in r²SCAN (PAW, 480 eV). A barrier joins r²SCAN's Fermi level to the bulk's HSE06 band edges through the electrostatic potential in that middle, with spin–orbit coupling in the valence edge. It and the interface energy are means of the cell's two interfaces. The interface energy is against the bulk semiconductor and the strained contact, whose strain energy is the learned potential's, at the chemical potentials given, which are in the middle of any range that is left free, and against the pure element for any added atoms. That with no reservoir has each cell at the potentials that favour it least, of those that the two crystals allow. A relaxation has settled once its forces are under 0.12 eV/Å and the next step promises under 0.03 eV, or once they are under 0.35 eV/Å and two steps have gained under 0.03 eV.", "check_against_measurements": {"summary": "This method failed its comparison with measurements on such contacts. Against published electron barriers of 13 contacts on GaN and AlN, it was 1.16 eV off (root mean square), though studies of n-type and p-type layers differ by more than that among themselves. Within one study, the difference between two contacts was 1.00 eV off, which is worse than the 0.42 eV of predicting none. AlGaN₂, BN, most compounds and interface energies are unchecked. That comparison came before the search was made to favour stoichiometric faces, and a rerun of most of its cases was still worse than predicting none. The calculated gaps of GaN and AlN are 3.15 and 5.61 eV, against a measured 3.43 (Liu et al., MRS Proceedings) and 6.02 (Physical Review B 82, 075208, 2010). So these values are this method's, and aren't known to be a real contact's.", "properties": {}}, "notes": ["with one cell, the barrier is that of the arrangement found, and another search could give a different one", "every interface is clean and at 0 K; the search lets the outer 3 to 4 Å of each crystal mix, which for a reactive metal can take up most or all of the contact, as that may be only 11 Å thick", "the search is short and can miss the lowest arrangement, and the barriers have no image lowering or band bending", "the k-mesh is shifted to leave out the zone's centre, so states at a band's very edge aren't sampled; a negative barrier means that the Fermi level lies in the band, and its size is rough", "VASP supplied the band edges' small steps from the k-mesh to the true extrema, and the spin–orbit shift", "in choosing the cells, any more or less N than a stoichiometric face has was priced at whichever end of the semiconductor's range of chemical potentials favours it least"], "electron_barrier_eV": 0.77, "hole_barrier_eV": 2.38, "hse06_band_gap_eV": 3.15, "interface_energy_J_per_m2": 0.49, "interface_energy_with_no_reservoir_J_per_m2": 1.82, "values_are": "means over the cells", "cells_without_a_result": 0, "barrier_standard_error_eV": 0.27, "barrier_standard_error_is": "from the 0.27 eV by which such a contact's cells usually scatter", "chemical_potentials_against_the_elements_eV": {"Ga": -0.65, "N": -0.65, "Ti": -1.04, "C": -1.04}, "cells": [{"contact_face": "(111)", "contact_strains_percent": [4.2, -2.0], "area_angstrom2": 33.1, "formula": "C20Ga28N30Ti24", "electron_barrier_eV": 0.77, "hole_barrier_eV": 2.38, "interface_energy_J_per_m2": 0.49, "rough_electron_barriers_at_the_semiconductors_upper_and_lower_faces_from_the_field_in_its_middle_eV": [0.61, 0.93], "k_mesh": [6, 6, 1], "largest_force_eV_per_angstrom": 0.07, "relaxation_settled": true, "thickest_mixed_layer_angstrom": 0.0, "contact_atoms": 44, "contact_atoms_over_3.6_angstrom_from_the_semiconductors": 28, "structure_from_the_learned_potential": {"lattice_angstrom": [[3.188, 5.194, 0.0], [-3.188, 5.194, 0.0], [1.597, 0.96, 34.158]], "species": ["Ti", "Ti", "Ti", "Ti", "C", "C", "C", "C", "Ti", "Ti", "Ti", "Ti", "N", "N", "Ga", "Ga", "Ga", "Ga", "N", "N", "N", "N", "Ga", "Ga", "Ga", "N", "Ga", "N", "Ga", "N", "Ga", "N", "Ga", "N", "Ga", "N", "Ga", "N", "Ga", "N", "Ga", "N", "Ga", "N", "Ga", "N", "Ga", "N", "Ga", "N", "Ga", "N", "Ga", "N", "Ga", "N", "Ga", "Ga", "N", "N", "N", "N", "Ga", "Ga", "Ga", "Ga", "N", "N", "N", "N", "Ti", "Ti", "Ti", "Ti", "C", "C", "C", "C", "Ti", "Ti", "Ti", "Ti", "C", "C", "C", "C", "Ti", "Ti", "Ti", "Ti", "C", "C", "C", "C", "Ti", "Ti", "Ti", "Ti", "C", "C", "C", "C"], "cartesian_positions_angstrom": [[-0.0, 4.844, -13.316], [-0.0, 10.038, -13.316], [-1.595, 7.472, -13.275], [1.594, 7.472, -13.275], [-0.0, 8.326, -11.991], [-0.0, 3.132, -11.991], [-1.595, 5.737, -11.975], [1.593, 5.737, -11.975], [-0.002, 6.465, -10.874], [-0.002, 1.271, -10.874], [1.592, 4.052, -10.834], [-1.596, 4.052, -10.834], [-0.0, 10.121, -9.521], [-0.001, 4.927, -9.521], [-0.002, 2.946, -8.976], [-0.002, 8.14, -8.976], [-0.001, 5.213, -7.473], [-0.001, 10.407, -7.473], [0.0, 3.288, -7.136], [0.0, 8.482, -7.136], [1.594, 5.852, -6.555], [-1.595, 5.852, -6.555], [-1.594, 7.785, -6.354], [1.595, 7.785, -6.354], [1.594, 5.196, -4.622], [1.594, 3.244, -4.557], [-1.594, 5.196, -4.622], [-1.594, 3.244, -4.557], [0.0, 2.599, -3.682], [0.0, 0.642, -3.682], [0.0, 7.792, -3.682], [0.0, 5.836, -3.682], [0.0, 0.002, -1.841], [0.0, 8.433, -1.841], [0.0, 5.196, -1.841], [0.0, 3.239, -1.841], [1.594, 2.599, -0.92], [-1.594, 5.836, -0.92], [-1.594, 2.599, -0.92], [1.594, 5.836, -0.92], [-1.594, 5.196, 0.92], [-1.594, 3.239, 0.92], [1.594, 5.196, 0.92], [1.594, 3.239, 0.92], [0.0, 7.792, 1.841], [0.0, 5.836, 1.841], [0.0, 2.599, 1.841], [0.0, 0.642, 1.841], [0.0, 5.196, 3.682], [0.0, 3.239, 3.682], [0.0, 0.002, 3.682], [0.0, 8.433, 3.682], [-1.594, 2.608, 4.63], [1.594, 5.846, 4.562], [1.595, 2.608, 4.63], [-1.594, 5.846, 4.562], [-1.593, 5.193, 6.346], [1.595, 5.193, 6.346], [1.595, 3.242, 6.543], [-1.593, 3.241, 6.543], [0.001, 0.674, 7.199], [0.001, 5.868, 7.198], [0.002, 7.8, 7.522], [0.002, 2.606, 7.522], [0.002, 5.115, 8.892], [0.003, 10.309, 8.892], [0.002, 8.47, 9.49], [0.003, 3.277, 9.49], [-1.592, 5.852, 9.785], [1.596, 5.852, 9.785], [-0.001, 6.792, 10.924], [-0.002, 1.597, 10.924], [-1.594, 4.123, 10.935], [1.594, 4.123, 10.935], [0.001, 4.996, 12.103], [0.001, 10.19, 12.103], [1.596, 7.6, 12.118], [-1.593, 7.6, 12.118], [0.001, 3.27, 13.406], [0.001, 8.464, 13.406], [1.595, 5.859, 13.409], [-1.594, 5.859, 13.409], [1.596, 4.12, 14.637], [0.002, 6.716, 14.631], [0.002, 1.522, 14.631], [-1.593, 4.12, 14.637], [1.596, 7.579, 15.89], [0.002, 10.177, 15.893], [0.002, 4.983, 15.893], [-1.592, 7.579, 15.89], [0.002, 3.243, 17.14], [-1.592, 5.84, 17.139], [1.596, 5.84, 17.139], [0.002, 8.436, 17.14], [0.002, 6.705, 18.386], [1.597, 4.1, 18.381], [-1.592, 4.1, 18.381], [0.002, 1.511, 18.386], [1.597, 7.559, 19.647], [0.002, 10.158, 19.644], [0.002, 4.964, 19.644], [-1.592, 7.56, 19.647]]}, "structure_relaxed_in_r2scan": {"lattice_angstrom": [[3.188, 5.194, 0.0], [-3.188, 5.194, 0.0], [1.596, 0.952, 34.056]], "species": ["Ti", "Ti", "Ti", "Ti", "C", "C", "C", "C", "Ti", "Ti", "Ti", "Ti", "N", "N", "Ga", "Ga", "Ga", "Ga", "N", "N", "N", "N", "Ga", "Ga", "Ga", "N", "Ga", "N", "Ga", "N", "Ga", "N", "Ga", "N", "Ga", "N", "Ga", "N", "Ga", "N", "Ga", "N", "Ga", "N", "Ga", "N", "Ga", "N", "Ga", "N", "Ga", "N", "Ga", "N", "Ga", "N", "Ga", "Ga", "N", "N", "N", "N", "Ga", "Ga", "Ga", "Ga", "N", "N", "N", "N", "Ti", "Ti", "Ti", "Ti", "C", "C", "C", "C", "Ti", "Ti", "Ti", "Ti", "C", "C", "C", "C", "Ti", "Ti", "Ti", "Ti", "C", "C", "C", "C", "Ti", "Ti", "Ti", "Ti", "C", "C", "C", "C"], "cartesian_positions_angstrom": [[-0.0, 4.85, -13.314], [-0.0, 10.044, -13.314], [-1.595, 7.478, -13.277], [1.594, 7.478, -13.277], [-0.0, 8.341, -11.966], [-0.0, 3.147, -11.966], [-1.595, 5.742, -11.96], [1.594, 5.742, -11.96], [-0.0, 6.488, -10.872], [-0.0, 1.294, -10.872], [1.594, 4.064, -10.845], [-1.595, 4.064, -10.845], [-0.0, 10.128, -9.504], [-0.0, 4.934, -9.504], [-0.0, 2.937, -8.973], [-0.0, 8.131, -8.973], [-0.0, 5.216, -7.477], [-0.0, 10.41, -7.477], [-0.0, 3.294, -7.125], [-0.0, 8.488, -7.125], [1.594, 5.857, -6.536], [-1.594, 5.857, -6.536], [-1.594, 7.79, -6.35], [1.594, 7.79, -6.35], [1.594, 5.196, -4.633], [1.594, 3.248, -4.544], [-1.594, 5.196, -4.633], [-1.594, 3.248, -4.544], [0.0, 2.599, -3.682], [0.0, 0.642, -3.682], [0.0, 7.792, -3.682], [0.0, 5.836, -3.682], [0.0, 0.002, -1.841], [0.0, 8.433, -1.841], [0.0, 5.196, -1.841], [0.0, 3.239, -1.841], [1.594, 2.599, -0.92], [-1.594, 5.836, -0.92], [-1.594, 2.599, -0.92], [1.594, 5.836, -0.92], [-1.594, 5.196, 0.92], [-1.594, 3.239, 0.92], [1.594, 5.196, 0.92], [1.594, 3.239, 0.92], [0.0, 7.792, 1.841], [0.0, 5.836, 1.841], [0.0, 2.599, 1.841], [0.0, 0.642, 1.841], [0.0, 5.196, 3.682], [0.0, 3.239, 3.682], [0.0, 0.002, 3.682], [0.0, 8.433, 3.682], [-1.594, 2.611, 4.642], [1.594, 5.851, 4.554], [1.594, 2.611, 4.642], [-1.594, 5.851, 4.554], [-1.594, 5.203, 6.349], [1.594, 5.203, 6.349], [1.594, 3.254, 6.539], [-1.594, 3.254, 6.539], [0.0, 0.685, 7.195], [0.0, 5.879, 7.195], [0.0, 7.807, 7.539], [0.0, 2.613, 7.539], [0.001, 5.103, 8.89], [0.001, 10.297, 8.89], [0.0, 8.457, 9.48], [0.0, 3.264, 9.48], [-1.594, 5.821, 9.789], [1.595, 5.821, 9.789], [0.0, 6.754, 10.958], [0.0, 1.56, 10.958], [-1.594, 4.105, 10.939], [1.595, 4.105, 10.939], [0.001, 4.973, 12.084], [0.001, 10.167, 12.084], [1.595, 7.576, 12.099], [-1.594, 7.576, 12.099], [0.001, 3.255, 13.404], [0.001, 8.449, 13.404], [1.595, 5.845, 13.412], [-1.594, 5.845, 13.412], [1.595, 4.108, 14.601], [0.001, 6.703, 14.594], [0.001, 1.509, 14.594], [-1.593, 4.108, 14.601], [1.595, 7.57, 15.859], [0.001, 10.167, 15.861], [0.001, 4.973, 15.861], [-1.593, 7.57, 15.859], [0.001, 3.237, 17.088], [-1.593, 5.834, 17.089], [1.595, 5.834, 17.089], [0.001, 8.431, 17.088], [0.001, 6.698, 18.315], [1.595, 4.094, 18.312], [-1.593, 4.094, 18.312], [0.001, 1.504, 18.315], [1.595, 7.56, 19.581], [0.001, 10.159, 19.58], [0.001, 4.965, 19.58], [-1.593, 7.56, 19.581]]}}], "notes_on_the_results": {"notes": ["the search could add or remove atoms at the chemical potentials given, as if from a reservoir, and the interface energy includes what that gained; had the two crystals been their only source, with pure elements left over, the same cells would give 1.82 J/m², or less if those elements reacted in turn"]}, "run_times": ["structure search with the learned potential PET-MAD (102 atoms): 549 s on 16 vCPUs (AMD EPYC).", "r²SCAN relaxation in our DFT code (102 atoms): 251 s on 16 vCPUs (Intel Xeon).", "r²SCAN single point in our DFT code (102 atoms): 270 s on 16 vCPUs (AMD EPYC)."]}